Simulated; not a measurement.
{"formula": "CuSe2O5", "space_group": "P2_1/c", "property": "altermagnetism and spin splitting", "method": {"name": "r²SCAN+U (U = 3 eV on Cu)", "program": "dft", "known_error": "Its classing of a given order agreed with a second analysis for all 137 antiferromagnets in our tests, so it is as sure as the calculated order and structure."}, "notes": ["These values belong to the calculated collinear order, which may well not be the real one, and another order would have others.", "The remaining notes are on the crystal's structure and ground state.", "In our tests on ten oxides and oxychlorides of divalent Cu, the gap in r²SCAN with a U missed measured ones by 0.4 eV on average, and was from 1.0 too narrow to 0.4 too wide.", "r²SCAN+U can choose the wrong magnetic order, or give one to a crystal that really has none."], "values": {"is_altermagnet": false, "largest_spin_moment_within_a_sphere_μB": 0.73, "best_other_order_less_best_altermagnet_meV_per_magnetic_atom": -1.0}, "measured": ["Measured on CuSe2O5 (monoclinic, C2/c): ordered moment 0.52 μB (single crystal, for Cu, 6 K, single-crystal neutron diffraction)."], "structure": {"cell": {"a": 7.023, "b": 8.85, "c": 7.583, "beta": 108.3}, "sites": [["Cu", "4e", 0.1705, 0.0173, 0.2033], ["Se", "4e", 0.1635, 0.6884, 0.0283], ["Se", "4e", 0.3827, 0.2053, 0.9304], ["O", "4e", 0.0236, 0.6118, 0.8285], ["O", "4e", 0.1111, 0.6251, 0.4929], ["O", "4e", 0.2208, 0.1521, 0.4161], ["O", "4e", 0.3902, 0.6845, 0.9567], ["O", "4e", 0.382, 0.1188, 0.1275]], "relaxed_in": "r²SCAN+U (U = 3 eV on Cu)", "starting_structure": "a calculated one from the Open Quantum Materials Database"}, "ground_state": {"method": "r²SCAN+U", "program": "dft", "energy_above_hull_meV_per_atom": 0, "magnetic_order": "antiferromagnetic"}, "notes_on_the_results": {"notes": ["In the calculated order, spins are opposed in all of the Cu–Cu pairs at 3.27 Å. The real crystal's pattern can be another.", "It isn't an altermagnet, since an inversion takes one spin's atoms to the other's, which makes the two spins' bands the same at every k-point. Of the orders that were searched, the best altermagnet lies 1 meV per Cu higher. That compares the best order of each sort on the structure and k-points of the search's rougher runs, and so leaves out what each gains by relaxing."]}}